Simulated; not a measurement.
{"formula": "Ba3BiO6", "space_group": "P2_1/c", "property": "magnetic moments under pressure", "method": {"name": "r²SCAN, from cells of slightly less and more volume with the shape and atoms relaxed, at 0 K", "program": "dft", "known_error": "In our tests of r²SCAN on three strongly magnetic metals, the net moment's fall with pressure was within 12% of the measured one in two of them, but three times too small in YFe₂, and in 29 crystals whose d ln m/d ln V was 1 or more, another meta-GGA found no magnetic order in half, and typically differed by a factor of two in the rest."}, "notes": ["The values leave out spin–orbit coupling.", "The remaining notes are on the crystal's structure and ground state.", "Without a U, r²SCAN can turn an insulating oxide or halide with moments into a metal.", "r²SCAN can give a metal moments that are too large, or that the real one lacks, and can choose the wrong order."], "caution": "The crystal's structure or ground state is in some doubt; see the notes after the results.", "values": {"log_moment_slope_with_log_volume": 0.21, "hydrostatic_bulk_modulus_GPa": 81.7}, "structure": {"cell": {"a": 6.299, "b": 6.513, "c": 10.95, "beta": 125.03}, "sites": [["Ba", "2a", 0, 0, 0], ["Ba", "4e", 0.2613, 0.044, 0.7459], ["Bi", "2d", 0.5, 0, 0.5], ["O", "4e", 0.1753, 0.053, 0.2792], ["O", "4e", 0.2745, 0.6803, 0.0434], ["O", "4e", 0.3908, 0.2374, 0.0664]], "relaxed_in": "r²SCAN", "starting_structure": "a calculated one from the Alexandria database"}, "ground_state": {"method": "r²SCAN", "program": "dft", "energy_above_hull_meV_per_atom": 70, "magnetic_order": "ferromagnetic", "kind_of_order_is_decided_in_this_method": false}, "notes_on_the_results": {"notes": ["With 2% less and more volume (steps of 0.02 in ln V), and the shape and atoms relaxed, in the same magnetic order, the pressure changes by +1.71 and −1.56 GPa, which is a bulk modulus of 81.7 GPa. Each 1% of volume changes a by 0.26%, b by 0.31% and c by 0.34%, and the angles too.", "The integral of the spin density's size, which is 0.12 μB per atom, changes by −0.41% when squeezed and by +0.45% when stretched, so d ln m/d ln V is 0.21. The net moment doesn't change.", "The remaining notes are on the crystal's structure and ground state.", "The magnetic order is undecided, since the lowest states are too close to rank with confidence."]}, "run_times": {"this_property": ["r²SCAN relaxation in a fixed cell, 9 runs (20 atoms, 240 k-points, spin-polarised): from 35 s (1 step) to 1.7 min (4 steps) on 16 vCPUs (AMD EPYC), summing to 10 min."]}}